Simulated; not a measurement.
{"material": "amorphous In₆₈Ga₃₂ oxide", "family": "amorphous oxide semiconductors", "design": {"base": "In", "second": "Ga", "second_percent": 32, "third": null, "third_percent": 0, "fourth": null, "fourth_percent": 0}, "nominal_atomic_percent": {"Ga": 12.8, "In": 27.2, "O": 60.0}, "method": "One cell of this glass, which learned potentials quenched from the melt and DFT then relaxed. One cell's values scatter about the glass's. Springs kept the hot anions from pairing. So fast a quench leaves more disorder than a real glass has, and the composition may really crystallise or unmix. VASP then calculated the cells in r²SCAN+rVV10 at one k-point, without spin. A cell counts as relaxed if no force is over 0.15 eV/Å. A learned potential proposes how the ions follow a strain or a field, and directions in which it slides are pinned. That can leave one cell's modulus a fifth too high. The moduli are Voigt's averages, an upper bound. Neighbours are counted within 1.32 times the cation's usual distance to its three nearest anions, and their means are over the cations. The mean bond length averages each kind of bond's median. The formation energy is from the elements' crystals and molecules, whose runs had their own cutoff and k-meshes, with no correction. The electrons' responses are plain r²SCAN's. The spectrum is of independent electrons on a finer mesh, with the empty bands raised by HSE06's shift. Tauc's line is fitted where α is 30,000 to 200,000 per cm, and no gap is given where it ends well below the cells' lowest transitions. The index is at 633 nm, from ε∞ in a finite field, with that spectrum's dispersion.", "check_against_measurements": {"summary": "Against measurements on dense films and bulk glasses of oxides and oxynitrides, this method's mean error, and its root-mean-square error in a change, were: density 1% low and 5% (45 cases); Young's modulus 18% low and 21% (29 cases); index 1% high and 3% (34 cases); dielectric constant κ 3% low and 37% (76 cases); Tauc gap 13% low and 23% (31 cases, and 1 with no value). Over amorphous materials of all sorts, they were 1% high and 2% for 50 bond lengths, and 1% high and 13% for 53 coordination numbers. No formation energy or thermal conductivity was compared.", "properties": {"density": {"bar": "met", "least_change_taken_as_resolved": "12%"}, "Young's modulus": {"bar": "missed, with an error in a change of 21% (23% among films), against a bar of 11% and 64% for predicting no change", "least_change_taken_as_resolved": "26%"}, "refractive index": {"bar": "missed, with an error in a change of 4.1% among films, against a bar of 3.5% and 19% for predicting no change", "least_change_taken_as_resolved": "7%"}, "dielectric constant κ": {"bar": "missed, with an error in a change of 37% (45% among films), against a bar of 15% and 90% for predicting no change", "least_change_taken_as_resolved": "57%"}, "mean bond length": {"bar": "missed, with an error in a change of 2.7% among films, against a bar of 2% and 22% for predicting no change", "least_change_taken_as_resolved": "4%"}, "mean coordination number": {"bar": "missed, with an error in a change of 13% (15% among films), against a bar of 10% and 69% for predicting no change", "least_change_taken_as_resolved": "17%"}}}, "atoms_in_the_cell": {"Ga": 13, "In": 27, "O": 60}, "density_g_per_cm3": 6.358, "youngs_modulus_gpa": 98.744, "mean_coordination": 5.125, "mean_bond_length_angstrom": 2.082, "formation_energy_ev_per_atom": -1.837, "static_dielectric_constant": 16.101, "bulk_modulus_gpa": 107.644, "shear_modulus_gpa": 36.65, "hse06_gap_between_levels_at_gamma_ev": 2.248, "failures": [], "structure_from_the_learned_potential": {"cubic_cell_side_angstrom": 10.928, "positions_angstrom": {"Ga": [[6.167, 7.561, 8.562], [9.173, 7.38, 10.448], [9.244, 10.409, 0.466], [6.916, 6.359, 1.821], [5.612, 2.365, 8.565], [10.77, 4.481, 10.417], [2.507, 4.032, 9.043], [8.529, 5.774, 4.713], [0.725, 5.301, 4.714], [5.952, 8.731, 3.545], [4.556, 7.134, 5.93], [4.226, 4.162, 6.57], [8.352, 5.351, 8.318]], "In": [[3.753, 5.886, 3.266], [2.475, 1.443, 7.492], [2.987, 6.859, 10.44], [10.093, 0.415, 6.119], [7.709, 0.659, 3.359], [1.613, 1.195, 0.156], [3.105, 8.855, 2.555], [2.746, 3.781, 1.206], [9.331, 8.179, 6.933], [6.418, 9.323, 0.185], [10.504, 3.281, 2.657], [3.747, 9.79, 9.119], [1.63, 6.748, 7.678], [7.954, 10.876, 8.411], [0.431, 9.754, 9.01], [0.583, 10.628, 2.703], [2.471, 2.157, 4.238], [10.568, 3.725, 6.966], [9.016, 8.759, 3.452], [4.455, 0.532, 1.638], [7.415, 3.252, 5.949], [0.484, 6.649, 2.074], [6.112, 3.381, 3.01], [2.122, 9.549, 5.911], [5.757, 4.808, 10.627], [5.174, 0.58, 5.597], [7.975, 2.441, 0.559]], "O": [[3.899, 0.586, 3.825], [1.366, 5.646, 9.499], [1.165, 1.785, 2.636], [3.469, 1.998, 0.646], [8.034, 9.965, 1.84], [7.057, 4.526, 1.363], [3.304, 5.219, 7.761], [10.096, 0.329, 8.291], [3.96, 3.759, 2.99], [5.097, 6.244, 1.654], [10.597, 8.555, 2.187], [4.422, 7.902, 4.15], [2.505, 7.18, 1.478], [6.469, 1.971, 4.637], [6.293, 1.598, 1.862], [6.554, 10.163, 4.463], [0.309, 5.709, 6.46], [7.29, 7.443, 3.275], [0.805, 3.464, 4.783], [3.713, 4.856, 10.546], [9.655, 4.208, 8.884], [3.709, 2.468, 5.928], [1.384, 3.264, 10.47], [5.905, 3.75, 7.275], [8.565, 5.002, 6.501], [9.83, 3.332, 0.608], [9.857, 9.066, 10.292], [6.574, 3.011, 9.983], [1.271, 0.598, 5.894], [2.08, 8.391, 9.302], [4.98, 10.696, 10.505], [9.166, 7.004, 8.597], [1.69, 9.377, 3.949], [10.025, 5.325, 3.65], [7.12, 4.685, 4.308], [2.439, 10.432, 1.386], [9.706, 10.716, 4.03], [10.745, 0.376, 0.841], [3.063, 7.864, 6.658], [10.209, 6.129, 0.34], [3.738, 10.593, 7.032], [1.09, 4.648, 1.974], [8.504, 9.993, 6.555], [1.833, 6.465, 3.913], [6.348, 1.02, 7.528], [6.093, 7.533, 6.765], [1.369, 3.127, 7.799], [5.156, 9.339, 1.971], [9.168, 7.458, 5.065], [7.141, 9.039, 9.124], [8.626, 2.381, 2.731], [3.809, 2.563, 8.737], [9.251, 2.313, 6.184], [7.557, 7.461, 0.458], [4.73, 7.893, 9.713], [0.452, 8.701, 7.122], [2.013, 0.209, 9.236], [4.397, 5.436, 5.243], [6.771, 5.862, 9.131], [8.002, 0.503, 10.482]]}}, "structure_relaxed_by_dft": {"cubic_cell_side_angstrom": 10.906, "positions_angstrom": {"Ga": [[6.157, 7.548, 8.547], [9.149, 7.361, 10.434], [9.224, 10.392, 0.469], [6.901, 6.337, 1.82], [5.606, 2.359, 8.552], [10.749, 4.472, 10.398], [2.498, 4.031, 9.026], [8.495, 5.783, 4.686], [0.713, 5.291, 4.717], [5.949, 8.709, 3.542], [4.548, 7.117, 5.918], [4.216, 4.155, 6.559], [8.324, 5.325, 8.302]], "In": [[3.716, 5.874, 3.257], [2.472, 1.438, 7.466], [2.977, 6.85, 10.432], [10.078, 0.413, 6.097], [7.692, 0.664, 3.365], [1.615, 1.194, 0.146], [3.109, 8.844, 2.551], [2.742, 3.767, 1.2], [9.3, 8.157, 6.93], [6.428, 9.334, 0.179], [10.49, 3.27, 2.661], [3.741, 9.77, 9.096], [1.615, 6.749, 7.673], [7.947, 10.866, 8.388], [0.431, 9.743, 8.997], [0.581, 10.604, 2.686], [2.477, 2.148, 4.213], [10.541, 3.712, 6.957], [9.001, 8.753, 3.456], [4.459, 0.522, 1.615], [7.394, 3.25, 5.93], [0.471, 6.639, 2.09], [6.068, 3.374, 3.001], [2.121, 9.528, 5.891], [5.738, 4.797, 10.614], [5.163, 0.573, 5.584], [7.963, 2.44, 0.569]], "O": [[3.895, 0.563, 3.805], [1.342, 5.638, 9.487], [1.179, 1.784, 2.608], [3.484, 1.995, 0.635], [8.014, 9.945, 1.849], [7.056, 4.503, 1.361], [3.293, 5.229, 7.744], [10.083, 0.344, 8.272], [3.924, 3.736, 3.005], [5.071, 6.196, 1.655], [10.571, 8.549, 2.172], [4.405, 7.89, 4.142], [2.497, 7.161, 1.491], [6.438, 1.968, 4.628], [6.287, 1.592, 1.86], [6.551, 10.139, 4.469], [0.304, 5.697, 6.467], [7.284, 7.403, 3.29], [0.801, 3.447, 4.77], [3.698, 4.848, 10.52], [9.619, 4.166, 8.874], [3.705, 2.457, 5.908], [1.379, 3.249, 10.448], [5.901, 3.756, 7.269], [8.545, 5.001, 6.476], [9.817, 3.321, 0.621], [9.836, 9.049, 10.267], [6.563, 3.006, 9.973], [1.277, 0.604, 5.86], [2.068, 8.375, 9.294], [4.978, 10.688, 10.466], [9.163, 6.972, 8.585], [1.687, 9.363, 3.934], [10.001, 5.325, 3.627], [7.097, 4.671, 4.282], [2.438, 10.4, 1.353], [9.701, 10.705, 4.019], [10.722, 0.391, 0.832], [3.063, 7.858, 6.662], [10.188, 6.119, 0.359], [3.741, 10.567, 7.016], [1.101, 4.646, 1.977], [8.49, 9.973, 6.535], [1.818, 6.474, 3.927], [6.338, 1.017, 7.5], [6.108, 7.503, 6.739], [1.368, 3.12, 7.776], [5.162, 9.311, 1.957], [9.185, 7.454, 5.054], [7.146, 9.022, 9.099], [8.62, 2.371, 2.745], [3.798, 2.567, 8.706], [9.223, 2.303, 6.173], [7.529, 7.453, 0.464], [4.72, 7.879, 9.703], [0.449, 8.696, 7.104], [2.017, 0.213, 9.206], [4.392, 5.417, 5.217], [6.751, 5.851, 9.126], [7.967, 0.498, 10.463]]}}, "run_times": ["melt and quench on the learned potential PET-MAD-S 1.6, 6 runs (100 atoms): 5,705 to 9,880 s each on 4 vCPUs (AMD EPYC, Intel Xeon).", "r²SCAN+rVV10 relaxation in VASP, 6 runs (100 atoms): 1,916 to 5,746 s each on 16 vCPUs (AMD EPYC, Intel Xeon).", "r²SCAN response to a field in VASP, 4 runs (100 atoms): 1,601 to 3,442 s each on 16 vCPUs (AMD EPYC, Intel Xeon).", "r²SCAN+rVV10 force constants in VASP, 4 runs (100 atoms): 1,294 to 2,213 s each on 16 vCPUs (AMD EPYC, Intel Xeon).", "r²SCAN+rVV10 elastic constants in VASP, 6 runs (100 atoms): 2,429 to 3,262 s each on 16 vCPUs (AMD EPYC, Intel Xeon).", "HSE06 levels in VASP, 4 runs (100 atoms): 284 to 384 s each on 16 vCPUs (AMD EPYC, Intel Xeon).", "r²SCAN optical spectrum in VASP, 4 runs (100 atoms): 1,127 to 3,348 s each on 16 vCPUs (AMD EPYC, Intel Xeon)."]}